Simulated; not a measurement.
{"material": "Imma BaAg₂(011) on P6₃/mmc MnAs(10-10)", "family": "joints between two conductors", "design": {"substrate": "MnAs", "film": "BaAg2", "fit": 1}, "method": "One abrupt interface between two stoichiometric slabs in vacuum, at 0 K, with the film strained to the substrate. Indices are on the axes of each space group's standard setting. Each crystal was relaxed beforehand in r²SCAN+rVV10 in VASP. The learned potential PET-MAD ranked its faces and endings, and with D3 chose the arrangement, and but for magnetic metals and some other magnets set the film's thinning and inner displacements and each slab's far face, which DFT holds as they are. r²SCAN+rVV10 in our DFT code (PAW, 480 eV, dipole correction) relaxed up to 6 Å on each side of the interface, and the same atoms of each slab alone, for up to three pairs of endings. The values are those of the pair with the highest work of separation less the cost of its two cuts, which is the potential's less what the bare slabs gain in DFT.", "check_against_measurements": {"summary": "The works were compared with published values for 30 pairs. The 6 pairs of solid elements, whose values rest on estimated surface energies, were 0.27 J/m² off (root mean square), but the 24 of a metal on a carbide, nitride or boride, mostly measured as liquid drops and then raised by 28% (the median by which the solid metals' calculated surface energies exceed their liquids' measured surface tensions), were 1.3 J/m² too high on average, and their differences hardly beat predicting none (1.15 against 1.26 J/m²). The work functions of 41 faces, nearly all of elements, were 0.31 eV off, and 0.11 eV too low on average. Works between other compounds, and the distance, are unchecked. About a fifth of the library was added after this comparison: most of its magnets, ordered alloys and semimetals, every crystal of over 24 atoms, and those with Pr, Nd or a noble gas.", "properties": {"work of separation": {"bar": "missed, with an error in a change of 1.18 J/m², against a bar of 0.45 and 1.44 for predicting no change", "least_change_taken_as_resolved": "1.45 J/m²"}, "contact potential": {"bar": "missed, with an error in a change of 0.41 eV, against a bar of 0.30 and 0.82 for predicting no change", "least_change_taken_as_resolved": "0.45 eV"}}}, "warnings": ["r²SCAN often makes a magnetic metal's moments too large, as it may MnAs's.", "Nothing tests how far the two crystals would react in time, or whether this interface could be grown. Other faces, endings or oxygen contents can give very different values."], "substrate": {"formula": "MnAs", "space_group": "P6_3/mmc", "lattice_lengths_A": [3.736, 3.736, 5.686], "face": "(10-10)", "cells_in_the_ending": 1, "outer_planes_before_relaxing": "As, Mn₂ at 1.1 Å, As at 2.2 Å", "on_the_relaxed_bare_face": "each element's outermost atom lies at a depth of 0.0 Å for As and 1.1 Å for Mn", "bare_work_function_eV": 4.91}, "film": {"formula": "BaAg2", "space_group": "Imma", "lattice_lengths_A": [4.95, 7.989, 8.359], "face": "(011)", "cells_in_the_ending": 1, "outer_planes_before_relaxing": "BaAg, Ag at 1.1 Å, Ag at 2.3 Å", "on_the_relaxed_bare_face": "each element's outermost atom lies at a depth of 0.0 Å for Ba and 0.4 Å for Ag", "note": "The lattice lengths are the unstrained crystal's, and the bare levels the strained film's.", "bare_work_function_eV": 2.38}, "fit": "3 cells of BaAg₂(011) on 4 of MnAs(10-10), with [3-11] along [2-42-3], in 85.0 Å² and 100 atoms; the film is strained by +0.6% and −1.7% in the plane and +0.5% along its normal", "values": {"work_of_separation_J_per_m2": 1.41, "shortest_distance_across_A": 2.59, "contact_potential_eV": -2.53}, "standard_errors": {}, "definitions": {"work_of_separation_J_per_m2": "The energy to part the interface into two relaxed slabs, with the film still strained.", "shortest_distance_across_A": "The shortest distance between an atom of the substrate and one of the film.", "contact_potential_eV": "The film's work function less the substrate's, on the bare faces that join."}, "search": ["the learned potential PET-MAD, with D3's dispersion, relaxed 32 placings, and has a work of separation of 1.53 J/m² for this one", "MnAs ends, before relaxing and in one cell of its face, in As, Mn₂ at 1.1 Å, As at 2.2 Å", "BaAg₂ ends, before relaxing and in one cell of its face, in BaAg, Ag at 1.1 Å, Ag at 2.3 Å", "the potential has no spin, and was given V in place of Mn", "in the search, magnetic MnAs kept its bulk's structure throughout"], "other_endings": [], "bonding": "shortest distance across 2.59 Å (Ag–As, the film's atom first); contacts within 1.17 times their covalent radii and 0.7 Å of both atoms' shortest: Ag–As 7.1 per nm² at 2.59–2.99 Å, Ag–Mn 1.2 per nm² at 3.14 Å, Ba–Mn 10.6 per nm² at 3.33–4.07 Å, Ba–As 3.5 per nm² at 3.50–3.88 Å", "magnetism": ["bulk MnAs is ferromagnetic, with 3.8 µB on Mn and 3.6 µB for each formula unit, which came lowest from 6 collinear starts in VASP's r²SCAN before it was relaxed, by 61 meV for each magnetic atom; longer and non-collinear orders weren't tried, and the real crystal's may differ", "in our DFT code's spheres, which differ from VASP's, its magnetic atoms nearest the interface have 3.6 to 3.9 µB on Mn, against 3.8 µB on Mn at the bare face; inside the slab they have 3.7 µB on Mn", "with spins started as in the bulk, the joined cell has 118.9 µB, and its parts 118.9"], "moments_of_the_structures_atoms_bohr_magnetons": [-0.24, 3.88, 3.88, -0.16, -0.18, 3.7, 3.7, -0.17, -0.17, 3.65, 3.66, -0.14, -0.15, 3.73, 3.75, -0.11, -0.24, 3.88, 3.88, -0.16, -0.18, 3.71, 3.7, -0.17, -0.17, 3.67, 3.67, -0.14, -0.17, 3.61, 3.71, -0.11, -0.24, 3.88, 3.88, -0.16, -0.18, 3.69, 3.69, -0.17, -0.17, 3.65, 3.66, -0.14, -0.15, 3.88, 3.83, -0.11, -0.24, 3.88, 3.88, -0.16, -0.18, 3.7, 3.7, -0.17, -0.17, 3.66, 3.66, -0.15, -0.16, 3.79, 3.77, -0.11, -0.0, -0.0, -0.0, -0.0, -0.0, -0.0, -0.01, -0.0, -0.01, -0.0, -0.0, -0.01, -0.0, -0.0, -0.0, -0.0, -0.0, -0.0, -0.0, -0.0, -0.0, -0.01, -0.01, 0.02, -0.0, -0.0, -0.0, -0.0, -0.0, -0.0, -0.01, -0.0, -0.0, -0.01, -0.0, 0.01], "structure": {"cell_A": [[7.472, 5.686, 0.0], [-7.472, 5.686, 0.0], [0.0, 0.0, 38.4]], "symbols": "As Mn Mn As As Mn Mn As As Mn Mn As As Mn Mn As As Mn Mn As As Mn Mn As As Mn Mn As As Mn Mn As As Mn Mn As As Mn Mn As As Mn Mn As As Mn Mn As As Mn Mn As As Mn Mn As As Mn Mn As As Mn Mn As Ba Ag Ag Ag Ag Ba Ba Ag Ag Ag Ag Ba Ba Ag Ag Ag Ag Ba Ba Ag Ag Ag Ag Ba Ba Ag Ag Ag Ag Ba Ba Ag Ag Ag Ag Ba", "substrate_atoms": 64, "positions_from_the_learned_potential_A": [[-3.74, 7.11, 7.66], [-1.87, 5.69, 8.74], [-1.87, 8.53, 8.74], [-0.0, 9.95, 9.82], [-1.87, 7.11, 10.9], [-3.74, 5.69, 11.98], [-3.74, 8.53, 11.98], [5.6, 4.26, 13.06], [-3.74, 7.11, 14.13], [-1.87, 5.69, 15.21], [-1.87, 8.53, 15.21], [-0.0, 9.95, 16.29], [-1.87, 7.11, 17.37], [-3.74, 5.69, 18.45], [3.74, 2.84, 18.45], [5.6, 4.26, 19.53], [0.0, 1.42, 7.66], [-5.6, 5.69, 8.74], [1.87, 2.84, 8.74], [3.74, 4.26, 9.82], [-5.6, 7.11, 10.9], [-7.47, 5.69, 11.98], [0.0, 2.84, 11.98], [1.87, 4.26, 13.06], [0.0, 1.42, 14.13], [-5.6, 5.69, 15.21], [1.87, 2.84, 15.21], [3.74, 4.26, 16.29], [-5.6, 7.11, 17.37], [0.0, 0.0, 18.45], [0.0, 2.84, 18.45], [1.87, 4.26, 19.53], [0.0, 7.11, 7.66], [1.87, 5.69, 8.74], [1.87, 8.53, 8.74], [-3.74, 4.26, 9.82], [1.87, 7.11, 10.9], [0.0, 5.69, 11.98], [0.0, 8.53, 11.98], [1.87, 9.95, 13.06], [0.0, 7.11, 14.13], [1.87, 5.69, 15.21], [1.87, 8.53, 15.21], [-3.74, 4.26, 16.29], [1.87, 7.11, 17.37], [0.0, 5.69, 18.45], [0.0, 8.53, 18.45], [1.87, 9.95, 19.53], [3.74, 7.11, 7.66], [5.6, 5.69, 8.74], [-1.87, 2.84, 8.74], [-0.0, 4.26, 9.82], [-1.87, 1.42, 10.9], [3.74, 5.69, 11.98], [-3.74, 2.84, 11.98], [-1.87, 4.26, 13.06], [3.74, 7.11, 14.13], [5.6, 5.69, 15.21], [-1.87, 2.84, 15.21], [-0.0, 4.26, 16.29], [-1.87, 1.42, 17.37], [3.74, 5.69, 18.45], [-3.74, 2.84, 18.45], [-1.87, 4.26, 19.53], [-0.31, 8.98, 30.74], [-0.31, 5.56, 30.29], [2.18, 6.63, 29.66], [2.18, 9.13, 28.35], [-0.31, 10.17, 27.39], [-0.31, 6.78, 27.25], [2.19, 9.17, 24.96], [2.19, 5.77, 24.75], [-0.29, 6.77, 23.72], [-0.33, 9.45, 22.67], [-5.3, 4.95, 21.99], [2.14, 7.17, 21.31], [-2.8, 3.29, 30.74], [4.67, 5.56, 30.29], [-0.31, 0.94, 29.66], [-0.31, 3.45, 28.35], [-2.8, 4.49, 27.39], [4.67, 6.78, 27.25], [-0.33, 3.54, 24.91], [7.17, 5.82, 24.77], [4.64, 6.91, 23.8], [-2.75, 3.83, 22.55], [-0.23, 4.83, 21.55], [-0.5, 1.41, 21.4], [2.18, 3.29, 30.74], [-5.29, 5.56, 30.29], [-2.8, 6.63, 29.66], [-2.8, 9.13, 28.35], [2.18, 4.49, 27.39], [-5.29, 6.78, 27.25], [-2.8, 9.19, 24.97], [-2.83, 5.81, 24.76], [-5.29, 6.96, 23.83], [2.14, 3.76, 22.52], [4.61, 4.85, 21.88], [-2.65, 7.14, 21.34]], "relaxed_positions_A": [[-3.74, 7.11, 7.66], [-1.87, 5.69, 8.74], [-1.87, 8.53, 8.74], [0.0, 9.95, 9.82], [-1.87, 7.11, 10.9], [-3.74, 5.69, 11.98], [-3.74, 8.53, 11.98], [5.6, 4.26, 13.06], [-3.74, 7.11, 14.13], [-1.87, 5.7, 15.23], [-1.89, 8.51, 15.24], [-0.0, 9.88, 16.22], [-1.86, 7.08, 17.45], [-3.74, 5.61, 18.3], [3.73, 2.9, 18.29], [5.64, 4.34, 19.53], [0.0, 1.42, 7.66], [-5.6, 5.69, 8.74], [1.87, 2.84, 8.74], [3.74, 4.26, 9.82], [-5.6, 7.11, 10.9], [-7.47, 5.69, 11.98], [0.0, 2.84, 11.98], [1.87, 4.26, 13.06], [0.0, 1.42, 14.13], [-5.62, 5.68, 15.21], [1.85, 2.86, 15.22], [3.73, 4.29, 16.21], [-5.6, 7.12, 17.36], [0.0, -0.05, 18.22], [0.0, 2.89, 18.3], [1.89, 4.09, 19.71], [0.0, 7.11, 7.66], [1.87, 5.69, 8.74], [1.87, 8.53, 8.74], [-3.74, 4.26, 9.82], [1.87, 7.11, 10.9], [0.0, 5.69, 11.98], [0.0, 8.53, 11.98], [1.87, 9.95, 13.06], [0.0, 7.11, 14.13], [1.86, 5.7, 15.24], [1.87, 8.5, 15.24], [-3.74, 4.25, 16.19], [1.85, 7.08, 17.48], [-0.01, 5.62, 18.57], [-0.01, 8.54, 18.48], [1.85, 10.09, 19.52], [3.74, 7.11, 7.66], [5.6, 5.69, 8.74], [-1.87, 2.84, 8.74], [0.0, 4.26, 9.82], [-1.87, 1.42, 10.9], [3.74, 5.69, 11.98], [-3.74, 2.84, 11.98], [-1.87, 4.26, 13.06], [3.74, 7.11, 14.13], [5.62, 5.69, 15.22], [-1.84, 2.84, 15.23], [-0.0, 4.33, 16.26], [-1.88, 1.42, 17.39], [3.73, 5.62, 18.4], [-3.75, 2.88, 18.34], [-1.94, 4.16, 19.64], [-0.25, 9.07, 30.74], [-0.25, 5.65, 30.29], [2.24, 6.72, 29.66], [2.25, 9.22, 28.35], [-0.25, 10.27, 27.39], [-0.25, 6.87, 27.25], [2.24, 9.22, 24.95], [2.26, 5.81, 24.68], [-0.25, 6.84, 23.7], [-0.25, 9.47, 22.62], [-5.21, 4.93, 22.02], [2.21, 7.22, 21.25], [-2.74, 3.38, 30.74], [4.73, 5.65, 30.29], [-0.25, 1.03, 29.66], [-0.25, 3.54, 28.35], [-2.74, 4.58, 27.39], [4.73, 6.87, 27.25], [-0.26, 3.6, 24.89], [7.24, 5.85, 24.71], [4.73, 6.96, 23.77], [-2.69, 3.83, 22.51], [-0.21, 4.9, 21.61], [-0.28, 1.43, 21.27], [2.24, 3.38, 30.74], [-5.23, 5.65, 30.29], [-2.74, 6.72, 29.66], [-2.74, 9.22, 28.35], [2.24, 4.58, 27.39], [-5.23, 6.87, 27.25], [-2.72, 9.26, 24.93], [-2.77, 5.83, 24.68], [-5.22, 7.01, 23.82], [2.22, 3.83, 22.5], [4.7, 4.91, 21.89], [-2.67, 7.18, 21.24]], "largest_force_eV_per_A": 0.058}, "run_times": ["structure search with the learned potential PET-MAD and D3 (100 atoms): 82 s on 16 vCPUs (Intel Xeon).", "r²SCAN+rVV10 relaxation of a slab in our DFT code, 2 runs (64 to 100 atoms): 127 to 1,739 s each on 16 vCPUs (AMD EPYC).", "r²SCAN+rVV10 single point of a slab in our DFT code (100 atoms): 460 s on 60 vCPUs (AMD EPYC).", "r²SCAN+rVV10 single point of a slab in our DFT code (64 atoms): 87 s on 16 vCPUs (AMD EPYC).", "r²SCAN+rVV10 relaxation of a slab in our DFT code (36 atoms): 67 s on 16 vCPUs (AMD EPYC).", "r²SCAN+rVV10 single point of a slab in our DFT code (36 atoms): 104 s on 16 vCPUs (AMD EPYC)."]}